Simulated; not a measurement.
{"formula": "Mg2AuInSe4", "space_group": "I-42m", "property": "band gap", "method": {"name": "HSE06, without phonons or spin–orbit coupling, but for the values that name the coupling", "program": "dft", "known_error": "In our tests on 150 semiconductors to which it gave 1 to 4 eV, HSE06 missed the measured gap by 0.3 eV on average, and was up to about 1 eV too narrow in ionic ones."}, "notes": ["The change that spin–orbit coupling makes to the gap is from HSE06 made self-consistent with it.", "In our tests on 16 gaps under 4 eV, HSE06 with the coupling was 0.2 eV narrower than measured on average, and it can be 1 eV narrower in an ionic crystal."], "structure": {"cell": {"a": 6.027, "c": 11.69}, "sites": [["Mg", "4d", 0, 0.5, 0.25], ["Au", "2a", 0, 0, 0], ["In", "2b", 0, 0, 0.5], ["Se", "8i", 0.2478, 0.2478, 0.3719]], "relaxed_in": "r²SCAN+rVV10", "starting_structure": "a calculated one from the Alexandria database"}, "values": {"band_gap_eV": 1.61, "gap_type": "direct", "valence_top_at": "Γ", "conduction_bottom_at": "Γ", "least_direct_gap_eV": 1.61, "band_gap_with_spin_orbit_eV": 1.52, "least_direct_gap_with_spin_orbit_eV": 1.52}, "ground_state": {"method": "r²SCAN+rVV10", "program": "dft", "energy_above_hull_meV_per_atom": 84, "band_gap_eV": 1.09, "band_gap_with_spin_orbit_eV": 1.03, "magnetic_order": "none"}, "run_times": {"this_property": ["HSE06 single point with band energies (8 atoms, 75 k-points, bands at 4 k-points): 41 s on 16 vCPUs (AMD EPYC).", "HSE06 single point (8 atoms, 16 k-points): 9 s on 16 vCPUs (AMD EPYC).", "HSE06+SOC single point (8 atoms, 16 k-points): 47 s on 16 vCPUs (AMD EPYC).", "Together these used 26 vCPU-minutes."]}}